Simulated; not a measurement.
{"formula": "Ca2AuBi", "space_group": "Fm-3m", "property": "band gap under pressure", "method": {"name": "r²SCAN+rVV10, from cells of slightly less and more volume with the shape and atoms relaxed, at 0 K", "program": "dft", "known_error": "In our tests of r²SCAN on nine mostly stiff crystals without moments, the gap's dE/d ln V was on average 1.0 eV from the measured one and its dE/dP 7 meV per GPa, though a soft crystal's error per GPa can be many times that."}, "notes": ["The remaining notes are on the crystal's structure and ground state.", "The ground state's two gaps alone don't show whether spin–orbit coupling has inverted the bands.", "Without spin–orbit coupling, the gap in r²SCAN+rVV10 of a compound of Pb, Bi or Po can be far wider than the real one, as it is in PbTe and Bi₂Te₃.", "With spin–orbit coupling a gap in r²SCAN+rVV10 is usually too narrow, unless the bands are inverted, so it needn't be nearer the real one than the gap without."], "caution": "Some of these results are doubtful; see the notes after them.", "structure": {"cell": {"a": 7.528}, "sites": [["Ca", "8c", 0.25, 0.25, 0.25], ["Au", "4a", 0, 0, 0], ["Bi", "4b", 0.5, 0.5, 0.5]], "relaxed_in": "r²SCAN+rVV10", "starting_structure": "a calculated one from the Open Quantum Materials Database"}, "values": {"gap_slope_with_pressure_meV_per_GPa": 5.2, "gap_slope_with_log_volume_eV": -0.25, "least_direct_gap_slope_with_log_volume_eV": -0.25, "hydrostatic_bulk_modulus_GPa": 48.5}, "ground_state": {"method": "r²SCAN+rVV10", "program": "dft", "energy_above_hull_meV_per_atom": 41, "band_gap_eV": 0.2, "band_gap_with_spin_orbit_eV": 0.05, "magnetic_order": "none"}, "notes_on_the_results": {"notes": ["With 1% less and more volume (steps of 0.01 in ln V), and the shape and atoms relaxed, the pressure changes by +0.50 and −0.47 GPa, which is a bulk modulus of 48.5 GPa.", "The r²SCAN+rVV10 gap changes by +3 meV when squeezed and by −2 meV when stretched, so dE/d ln V is −0.25 eV and dE/dP is 5.2 meV per GPa.", "The gap stays direct, so the least direct gap has nearly the same slope.", "A slope of under 1 eV in the volume is within the method's error, so even its sign is unsure.", "Spin–orbit coupling more than halves the gap in r²SCAN+rVV10, so these values, which leave it out, may be far off.", "The remaining notes are on the crystal's structure and ground state.", "Another structure of this formula, one from our own calculations in space group P2_1/m, lies 31 meV per atom below the crystal."]}, "run_times": {"this_property": ["r²SCAN+rVV10 relaxation in a fixed cell, 3 runs (4 atoms, 7×7×7 k-mesh, 1 step): 7 to 8 s each on 4 vCPUs (AMD EPYC), summing to 22 s.", "r²SCAN+rVV10 single point with band energies, 3 runs (4 atoms, 6×6×6 k-mesh): from 9 s to 11 s (both of those: bands at 46 k-points) on 4 vCPUs (AMD EPYC), summing to 30 s.", "Together these used 3.5 vCPU-minutes."]}}